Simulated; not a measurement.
{"formula": "Ba3FeIr2O9", "space_group": "P6_3/mmc", "property": "a calculation that gave no result", "of": {"calculation": "the phonons' Boltzmann equation", "settings": {"functional": "r2SCAN+U", "temperature": 300, "grain": 100}}, "method": {"name": "the phonons' Boltzmann equation, for the crystal as relaxed in r²SCAN+U (U = 2.5 eV on Fe)", "program": "dft"}, "notes": ["The remaining notes are on the crystal's structure and ground state.", "The magnetic orders were compared without spin–orbit coupling, which is strong on Ir, and can change which is lowest.", "r²SCAN+U can choose the wrong magnetic order, or give one to a crystal that really has none."], "caution": "The crystal's structure or ground state is in some doubt; see the notes after the results.", "structure": {"cell": {"a": 5.74, "c": 14.268}, "sites": [["Ba", "2b", 0, 0, 0.25], ["Ba", "4f", "1/3", "2/3", 0.0871], ["Fe", "2a", 0, 0, 0], ["Ir", "4f", "1/3", "2/3", 0.6563], ["O", "6h", 0.514, 0.028, 0.25], ["O", "12k", 0.1681, 0.3362, 0.58]], "relaxed_in": "r²SCAN+U (U = 2.5 eV on Fe)", "starting_structure": "a guess, made by putting other elements into another crystal's structure, and relaxing or resizing it with learned potentials"}, "ground_state": {"method": "r²SCAN+U", "program": "dft", "energy_above_hull_meV_per_atom": 0, "magnetic_order": "ferromagnetic"}, "notes_on_the_results": {"notes": ["The conductivity isn't settled, since in 3 of the 22 pairs of displaced supercells the electrons settled with other magnetic moments than the crystal's at rest. The supercells have other k-points and another smearing than the ground state, which can change a metal's moments too.", "The remaining notes are on the crystal's structure and ground state.", "The Ir ions lie on a symmetry axis and, by a rough count from the net moment, may have their d level partly filled. Uniform strains that split it led to no clearly lower state, but no run started from a Jahn–Teller distortion that alternates from ion to ion. So r²SCAN+U could have missed a gap that needs such a distortion, or an order of the orbitals or charges.", "The crystal comes out as a metal with its U, which suits insulators: a U favours moments, and an order of charges or orbitals that would open a gap can be missed.", "Spin–orbit coupling takes the ground state's density of states at the Fermi level from 0.23 to 0.32 per eV per atom."]}, "run_times": {"this_calculation": ["Drawing of randomly displaced supercells: 2 s on 4 vCPUs (AMD EPYC).", "r²SCAN+U single point, 48 runs (spin-polarised): from 99 s (90 atoms, 18 k-points) to 15 min (150 atoms, 12 k-points) on 16 vCPUs, summing to 3.8 h.", "Together these used 60 vCPU-hours."]}}